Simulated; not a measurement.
{"formula": "C14H9O10S2Yb", "space_group": "P-1", "property": "orbital make-up of the electronic states", "method": {"name": "r²SCAN+rVV10, with Löwdin's projections of the states", "program": "our DFT code", "known_error": "In our tests on 61 crystals, our DFT code and VASP agreed within 0.05 eV on a centre and 1 point on a share nine times in ten, but another choice of orbitals often changes a share by 10 to 60% of itself, and typically moves a centre by 0.1 eV, or by 0.3 for an early metal's d and 0.7 for a metal's p."}, "notes": ["Our DFT code projects the states on free atoms' orbitals, made orthogonal by Löwdin's method, and our own script averages over energy, so counts and shares are approximate.", "A shell's centre is the mean energy of the middle 80% of its filled states, over all its element's atoms, and its marks are the means around their 10% and 90% points. Its count includes its share of the bonds, so a formally empty shell has one too.", "Energies are from the valence-band top, and states are counted down to −12 eV. A shell may have gaps between its marks, so its centre is a mean and needn't be a level. Weight in a distant band can pull a mark far out, and the centre too.", "The shares of the highest filled and the lowest empty state are means over any states that are degenerate with them. Those within 0.3 eV can differ, since a flatter band nearby can outweigh that state.", "The rest of the states lies in shells that aren't named, such as most elements' outer s, or in no orbital, as between the atoms. Most metals' empty p shells aren't projected on, so their neighbours' counts and shares take in part of that weight.", "The d shell of Yb is wide enough to take in part of the neighbours' states, so its weight in the filled states can be too high.", "These states are calculated without spin–orbit coupling, which would split Yb 4f.", "The remaining notes are on the crystal's structure and ground state.", "r²SCAN binds trivalent Yb too weakly, by about 0.6 eV for each Yb atom beyond its usual error, and divalent YbCl₂ by 0.4, in our tests against measurement. It also puts Yb's filled 4f levels too high, which narrows the gap of a compound of divalent Yb or closes it.", "Beside the open 4f shell of trivalent Ce, Eu or Yb, the gap in r²SCAN+rVV10 usually opens at the 4f levels, and was 4 to 8 times too narrow in our tests on five oxides.", "r²SCAN+rVV10 can choose the wrong magnetic order, or give one to a crystal that really has none."], "caution": "Some of these results are doubtful; see the notes after them.", "structure": {"cell": {"a": 7.289, "b": 7.838, "c": 13.235, "alpha": 87.66, "beta": 87.92, "gamma": 85.13}, "sites": [["Yb", "2i", 0.1702, 0.3236, 0.4856], ["H", "2i", 0.0094, 0.3172, 0.2217], ["H", "2i", 0.028, 0.7658, 0.226], ["H", "2i", 0.1662, 0.5998, 0.6129], ["H", "2i", 0.2045, 0.7665, 0.0631], ["H", "2i", 0.2952, 0.6316, 0.9335], ["H", "2i", 0.3546, 0.0104, 0.3999], ["H", "2i", 0.4792, 0.0795, 0.7737], ["H", "2i", 0.461, 0.6306, 0.7682], ["H", "2i", 0.4883, 0.8616, 0.605], ["C", "2i", 0.0074, 0.0408, 0.2327], ["C", "2i", 0.0498, 0.1959, 0.1871], ["C", "2i", 0.0612, 0.8855, 0.1888], ["C", "2i", 0.1479, 0.1963, 0.095], ["C", "2i", 0.161, 0.8865, 0.0975], ["C", "2i", 0.1917, 0.3621, 0.0465], ["C", "2i", 0.2045, 0.0404, 0.0502], ["C", "2i", 0.2917, 0.3579, 0.9469], ["C", "2i", 0.3109, 0.0365, 0.9529], ["C", "2i", 0.3338, 0.5112, 0.8983], ["C", "2i", 0.3459, 0.202, 0.9016], ["C", "2i", 0.4275, 0.511, 0.8053], ["C", "2i", 0.4384, 0.2011, 0.8076], ["C", "2i", 0.4775, 0.3554, 0.7602], ["O", "2i", 0.0234, 0.11, 0.4194], ["O", "2i", 0.0771, 0.54, 0.5793], ["O", "2i", 0.1507, 0.1285, 0.6208], ["O", "2i", 0.146, 0.4971, 0.0872], ["O", "2i", 0.2714, 0.8333, 0.6588], ["O", "2i", 0.3155, 0.4907, 0.3687], ["O", "2i", 0.298, 0.8027, 0.3707], ["O", "2i", 0.3711, 0.9007, 0.9167], ["O", "2i", 0.3823, 0.1269, 0.4134], ["O", "2i", 0.4321, 0.3674, 0.5679], ["S", "2i", 0.1082, 0.9526, 0.6477], ["S", "2i", 0.4162, 0.6454, 0.3622]], "relaxed_in": "r²SCAN+rVV10", "starting_structure": "a measured one from the Crystallography Open Database"}, "values": {"filled_shells": {"Yb 5d": {"electrons_per_atom": 1.2, "centre_eV": -3.93, "lower_mark_eV": -7.9, "upper_mark_eV": -1.1}, "Yb 4f": {"electrons_per_atom": 13.0, "centre_eV": -1.37, "lower_mark_eV": -2.4, "upper_mark_eV": -0.3}, "H 1s": {"electrons_per_atom": 0.6, "centre_eV": -5.6, "lower_mark_eV": -9.3, "upper_mark_eV": -2.9}, "C 2p": {"electrons_per_atom": 2.8, "centre_eV": -4.66, "lower_mark_eV": -9.8, "upper_mark_eV": -0.7}, "O 2p": {"electrons_per_atom": 4.8, "centre_eV": -3.14, "lower_mark_eV": -7.0, "upper_mark_eV": -0.6}, "S 3p": {"electrons_per_atom": 1.5, "centre_eV": -6.9, "lower_mark_eV": -10.6, "upper_mark_eV": -4.1}}, "shares_within_0.3_eV_of_the_valence_band_top_percent": {"O 2p": 46, "Yb 4f": 29, "C 2p": 21, "the rest": 3}, "shares_within_0.3_eV_of_the_conduction_band_bottom_percent": {"Yb 4f": 94, "O 2p": 5, "the rest": 1}, "shares_of_the_highest_filled_state_percent": {"O 2p": 66, "C 2p": 28, "the rest": 5}, "shares_of_the_lowest_empty_state_percent": {"Yb 4f": 94, "O 2p": 5, "the rest": 1}}, "ground_state": {"method": "r²SCAN+rVV10", "program": "our DFT code", "energy_above_hull_meV_per_atom": 189, "magnetic_order": "antiferromagnetic", "kind_of_order_is_decided_in_this_method": false}, "notes_on_the_results": {"notes": ["What a shell has below the lowest energy that is counted, as in the 2s bands of N, O and F, is left out, so its count can be short. That limit may run through a band here, so the marks and centres of S 3p may depend on it.", "The remaining notes are on the crystal's structure and ground state.", "Its volume ends 5% smaller than in the measured structure from which it began.", "The magnetic order is undecided, since the lowest states are too close to rank with confidence."]}, "run_times": {"this_property": ["Our DFT code, r²SCAN+rVV10 single point with density of states (72 atoms, 48 k-points, 280-point k-mesh for the density of states, spin-polarised): 22 min on 16 vCPUs (AMD EPYC)."]}}